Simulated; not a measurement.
{"formula": "Ag3AlF6", "space_group": "P2_1/c", "property": "elastic stiffness", "method": {"name": "r²SCAN, from the stresses under strains of about 1% with the atoms relaxed, at 0 K", "program": "dft", "known_error": "In our tests of r²SCAN on semiconductors and insulators without moments, the bulk modulus was typically 6% from the measured one (167 crystals), and the shear modulus 4%, mostly too high (57)."}, "notes": ["The constants are the independent ones, in Voigt's notation, with x along a and y in the plane of a and b.", "The first three moduli are a polycrystal's, as Hill's means of Reuss's and Voigt's bounds, and they give the sound speeds and the Debye temperature. The hydrostatic bulk modulus is a single crystal's, in the limit of zero pressure. The minimum conductivity is Cahill's estimate of what vibrations alone would carry in the same solid fully disordered, at high temperature, and isn't the crystal's.", "An elastically stable crystal can still have unstable vibrations.", "The remaining notes are on the crystal's structure and ground state.", "r²SCAN puts Cu's and Ag's filled d levels too high, so such a compound's gap is typically 1 to 2 eV too narrow, and can close."], "caution": "Some of these results are doubtful; see the notes after them.", "values": {"bulk_modulus_GPa": 68.1, "shear_modulus_GPa": 8.3, "young_modulus_GPa": 24.0, "poisson_ratio": 0.44, "elastically_stable": true, "elastic_constants_GPa": {"C11": 75.9, "C12": 74.2, "C13": 61.1, "C22": 96.5, "C23": 74.7, "C33": 87.7, "C44": 11.7, "C55": 12.2, "C66": 7.9, "C15": 5.0, "C25": 6.2, "C35": 15.3, "C46": -4.8}, "density_g_per_cm3": 5.83, "hydrostatic_bulk_modulus_GPa": 60.6, "bulk_modulus_bounds_GPa": [60.6, 75.6], "shear_modulus_bounds_GPa": [7.0, 9.7], "universal_anisotropy_index": 2.2, "bulk_over_shear_modulus": 8.18, "young_moduli_along_x_y_z_GPa": [18.3, 17.0, 19.9], "linear_compressibilities_along_x_y_z_per_TPa": [10.1, -5.72, 12.1], "longitudinal_sound_speed_km_per_s": 3.68, "transverse_sound_speed_km_per_s": 1.19, "mean_sound_speed_km_per_s": 1.36, "debye_temperature_K": 171, "minimum_lattice_thermal_conductivity_W_per_m_K": 0.6}, "structure": {"cell": {"a": 5.581, "b": 6.052, "c": 9.267, "beta": 122.29}, "sites": [["Ag", "2a", 0, 0, 0], ["Ag", "4e", 0.213, 0.0652, 0.7515], ["Al", "2d", 0.5, 0, 0.5], ["F", "4e", 0.1922, 0.1559, 0.4597], ["F", "4e", 0.2877, 0.7504, 0.4318], ["F", "4e", 0.4037, 0.0539, 0.2831]], "relaxed_in": "r²SCAN", "starting_structure": "a calculated one from the Alexandria database"}, "ground_state": {"method": "r²SCAN", "program": "dft", "energy_above_hull_meV_per_atom": 3, "magnetic_order": "none"}, "notes_on_the_results": {"notes": ["The crystal is so anisotropic that its polycrystal's shear modulus, and what follows from that, is only a rough guide."]}, "run_times": {"this_property": ["r²SCAN relaxation in a fixed cell for the elastic constants, 9 runs (20 atoms, 72 k-points): from 10 s (4 steps) to 32 s (5 steps) on 16 vCPUs, summing to 2.7 min."]}}